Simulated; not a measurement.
{"formula": "InGaN2", "space_group": "Pmc2_1", "property": "pair of antisites", "of": {"defect": "Ga and In on each other's sites", "charge": 0}, "method": {"name": "r²SCAN supercell, relaxed in a fixed cell", "program": "dft", "known_error": "It wasn't checked against measurement; in seven tests a larger cell changed it by up to 0.34 eV, and may change it by more where the two atoms aren't neighbours or leave their sites."}, "notes": ["Two nearby atoms of unlike elements, from among Ga and In, were exchanged in a supercell of 64 atoms that repeats every 10.4 Å, and all atoms were relaxed in the fixed cell.", "Only the neutral defect was calculated, though in a crystal with a gap a charged one may cost less."], "values": {"energy_to_exchange_two_nearby_atoms_eV": 0.15}, "structure": {"cell": {"a": 3.344, "b": 5.855, "c": 5.452}, "sites": [["In", "2a", 0, 0.1736, 0], ["Ga", "2b", 0.5, 0.3394, 0.499], ["N", "2a", 0, 0.1838, 0.6014], ["N", "2b", 0.5, 0.3573, 0.1423]], "relaxed_in": "r²SCAN", "starting_structure": "an ordered model of a disordered alloy, made by putting other elements into a structure from the Materials Project or the Crystallography Open Database and relaxing it with the learned potential PET-OMat"}, "ground_state": {"method": "r²SCAN", "program": "dft", "energy_above_hull_meV_per_atom": 33, "magnetic_order": "none"}, "notes_on_the_results": {"notes": ["The cheapest pair is Ga–In (3.44 Å), whose exchange takes 0.15 eV.", "The mean distance to the atoms that were nearest to each site goes from 1.96 to 2.14 Å with In on Ga's site (4 N) and from 2.15 to 1.98 Å with Ga on In's site (4 N).", "The crystal's gap in r²SCAN is 0.85 eV, and the swap leaves no level deep in it, and no free electrons or holes.", "A learned potential (PET-OMat) gave DFT its first guesses, and found no other low minimum by pushing the atoms around this pair, leaving aside any in which it goes back. Also relaxed: Ga–In (3.31 Å), 0.01 eV higher; Ga–In (3.34 Å), 0.02 eV higher.", "The remaining notes are on the crystal's structure and ground state.", "At its size, the gap in r²SCAN is typically 20 to 40% too narrow, by our tests, and can be under half the real one."]}, "run_times": {"this_property": ["The learned potential PET-OMat, relaxations of a supercell with an antisite pair (64 atoms, 3 defect positions): 26 s on 16 vCPUs (AMD EPYC).", "r²SCAN relaxation in a fixed cell, 4 runs (64 atoms, 16 k-points): from 31 s (4 steps) to 40 s (5 steps) on 16 vCPUs (AMD EPYC), summing to 2.4 min.", "r²SCAN single point, 9 runs (64 atoms): from 50 s (16 k-points, spin-polarised) to 1.9 min (72 k-points) on 16 vCPUs (AMD EPYC), summing to 11 min.", "r²SCAN single point, 2 runs (8 atoms): 8 s (128 k-points) and 16 s (576 k-points) on 4 vCPUs (AMD EPYC).", "Together these used 3.7 vCPU-hours.", "Its runs, timed or not, include those on the perfect crystal."]}}